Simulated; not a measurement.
{"formula": "BiAuSe2", "space_group": "R-3m", "property": "refractive index and optical absorption", "method": {"name": "r²SCAN with spin–orbit coupling, by independent particles, with the shift that would give HSE06's gap without the coupling, and without excitons, local fields or phonons", "program": "dft", "known_error": "In our tests it missed 15 measured gaps of compounds of Tl, Pb or Bi by 0.4 eV on average, mostly too low, and eight refractive indices were 4% too high."}, "notes": ["Each transition is smeared by 0.1 eV, which limits how well an onset is placed.", "The remaining notes are on the crystal's structure and ground state.", "Without spin–orbit coupling, the gap in r²SCAN+rVV10 of a compound of Pb, Bi or Po can be far wider than the real one, as it is in PbTe and Bi₂Te₃.", "With spin–orbit coupling a gap in r²SCAN+rVV10 is usually too narrow, so it needn't be nearer the real one than the gap without."], "values": {"refractive_index_at_long_wavelengths": 3.38, "electronic_permittivity": 11.4, "refractive_index_at_589_nm": 4.15, "refractive_index_at_589_nm_by_polarisation": {"across c": 4.07, "along c": 4.35}, "birefringence_at_long_wavelengths": 0.198, "birefringence_at_589_nm": 0.273, "abbe_number": null, "onset_of_direct_absorption_at_1_per_μm_eV": 1.33, "onset_above_band_gap_eV": 0.64, "onset_of_direct_absorption_at_10_per_μm_eV": 1.8, "direct_absorption_at_589_nm_per_μm": 21, "efficiency_of_an_ideal_solar_cell_0.5_μm_thick_by_direct_absorption_percent": 12.7}, "structure": {"cell": {"a": 4.313, "c": 23.559}, "sites": [["Bi", "3a", 0, 0, 0], ["Au", "3b", 0, 0, 0.5], ["Se", "6c", 0, 0, 0.3988]], "relaxed_in": "r²SCAN+rVV10", "starting_structure": "a calculated one from the Alexandria database"}, "ground_state": {"method": "r²SCAN+rVV10", "program": "dft", "energy_above_hull_meV_per_atom": 152, "magnetic_order": "none"}, "notes_on_the_results": {"notes": ["Every transition is moved up by 0.41 eV, which without the coupling would make the least direct gap 1.98 eV, as in HSE06. The coupling narrows r²SCAN's least direct gap by 0.72 eV, to 0.85 eV, which the shift makes 1.26 eV. It narrows r²SCAN's band gap by 0.56 eV, and the same change turns the 1.25 eV in HSE06 into 0.69 eV.", "Some polarisation reaches 1 per μm at 1.29 eV, and at 1.67 eV all of them do, a spread of 0.37 eV. By axis, it is first reached at 1.29 eV across c and 1.67 eV along c.", "Up to 8 eV, the mean ε₂, smoothed by 0.1 eV, has peaks of 17 at 2.6 eV and 15 at 3.6 eV.", "Light of 589 nm lies above the direct gap, so the index there is the real part of a complex one, which we haven't tested and which can change fast with the wavelength. The mean index doesn't rise from 656 nm to 486, where it is 4.46 and 4.13, so it has no Abbe number.", "Sunlight (AM1.5G) offers 60.9 mA/cm² above the band gap of 0.69 eV, of which a film 500 nm thick on a mirror, with no reflection at its front, absorbs 34.7 by direct transitions. With only the radiative loss of a perfect absorber with that gap, a film's efficiency would be 12.7%. With so indirect a gap a real film also absorbs with a phonon's help, as silicon does, and could be far more efficient.", "Without the coupling, by the same functional and shift, absorption would reach 1 per μm at 1.99 eV, which is 0.74 eV above its band gap of 1.25 eV; the spread between polarisations would be 0.45 eV; at 589 nm the absorption would be 2.9 per μm and the index 3.95; a film's efficiency would be 12.3%."]}, "run_times": {"this_property": ["r²SCAN single point, 2 runs (4 atoms): 4 s (81 k-points) and 8 s (392 k-points) on 4 vCPUs (AMD EPYC).", "r²SCAN single point with band energies, 4 runs (4 atoms, 196 k-points): from 6 s (bands at 12 k-points) to 11 s (bands at 151 k-points) on 4 vCPUs, summing to 35 s.", "HSE06 single point with band energies (4 atoms, 196 k-points, bands at 7 k-points): 23 s on 16 vCPUs (AMD EPYC).", "r²SCAN+SOC single point with band energies (4 atoms, 196 k-points, with a search for the band edges over many further k-points): 9 s on 16 vCPUs (AMD EPYC).", "r²SCAN+SOC single point with independent-particle optics (4 atoms, 256 k-points, 16,384-point k-mesh for the optics, 112 bands): 6.5 min on 16 vCPUs (AMD EPYC).", "r²SCAN single point with independent-particle optics (4 atoms, 256 k-points, 16,384-point k-mesh for the optics, 56 bands): 27 s on 16 vCPUs (AMD EPYC).", "r²SCAN single point with independent-particle optics (4 atoms, 256 k-points, 56 bands, k·p interpolation between the k-points): 18 s on 4 vCPUs (AMD EPYC).", "Together these used 2.1 vCPU-hours."]}}